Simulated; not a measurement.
{"formula": "C14H19NO4", "space_group": "P-1", "property": "refractive index and optical absorption", "method": {"name": "r²SCAN+rVV10 by independent particles, moved to HSE06's gap, without excitons, local fields, phonons or spin–orbit coupling", "program": "dft", "known_error": "In our tests on three crystals of molecules or rare-gas atoms the refractive index was 6 to 9% too high, partly because their relaxed cells are denser than the measured ones."}, "notes": ["Local fields, which are strong in a molecule or a molecular ion, would lower the index most along its bonds, and can halve the birefringence, though they hardly changed a carbonate's.", "The onsets rest on HSE06's gap, which is too narrow in such crystals, and leave out excitons, which lower a real edge and so take back much of that error, or reverse it. In our two tests, that gap lay 0.3 and 0.4 eV above the measured edge of absorption.", "Coordinates of k are in the reciprocal axes of the conventional cell.", "The remaining notes are on the crystal's structure and ground state.", "In a crystal of molecules, the gap in r²SCAN+rVV10 was typically 35 to 45% narrower than by G₀W₀ in our tests."], "structure": {"cell": {"a": 7.693, "b": 7.946, "c": 10.916, "alpha": 88.34, "beta": 72.6, "gamma": 84.91}, "sites": [["C", "2i", 0.0523, 0.3947, 0.2635], ["C", "2i", 0.0689, 0.6085, 0.8196], ["C", "2i", 0.1317, 0.7687, 0.2233], ["C", "2i", 0.1304, 0.9288, 0.17], ["C", "2i", 0.2288, 0.6299, 0.1502], ["C", "2i", 0.2292, 0.9547, 0.0416], ["C", "2i", 0.2388, 0.4565, 0.2118], ["C", "2i", 0.2913, 0.3133, 0.4081], ["C", "2i", 0.2981, 0.0128, 0.4137], ["C", "2i", 0.3197, 0.657, 0.0216], ["C", "2i", 0.3237, 0.8176, 0.9665], ["C", "2i", 0.3323, 0.1451, 0.87], ["C", "2i", 0.3389, 0.4578, 0.3137], ["C", "2i", 0.3645, 0.325, 0.5218], ["H", "2i", -0.0096, 0.5944, 0.9198], ["H", "2i", 0.0577, 0.0364, 0.2276], ["H", "2i", 0.059, 0.7515, 0.3241], ["H", "2i", 0.134, 0.7268, 0.8078], ["H", "2i", 0.15, 0.0123, 0.4526], ["H", "2i", 0.1784, 0.5062, 0.7945], ["H", "2i", 0.2824, 0.0789, 0.8022], ["H", "2i", 0.299, 0.5744, 0.3692], ["H", "2i", 0.3136, 0.3669, 0.1356], ["H", "2i", 0.3063, 0.2337, 0.5959], ["H", "2i", 0.3492, 0.9064, 0.3489], ["H", "2i", 0.3164, 0.2807, 0.8543], ["H", "2i", 0.3282, 0.4516, 0.5622], ["H", "2i", 0.3583, 0.9992, 0.4925], ["H", "2i", 0.3907, 0.5503, 0.9621], ["H", "2i", 0.4014, 0.8336, 0.8668], ["H", "2i", 0.4766, 0.1048, 0.8562], ["H", "2i", 0.4868, 0.45, 0.2683], ["H", "2i", 0.5129, 0.3006, 0.4892], ["O", "2i", 0.0952, 0.3267, 0.4668], ["O", "2i", 0.1637, 0.7207, 0.5716], ["O", "2i", 0.2263, 0.1167, 0.9987], ["O", "2i", 0.348, 0.1616, 0.3395], ["N", "2i", 0.0108, 0.6654, 0.6212]], "relaxed_in": "r²SCAN+rVV10", "starting_structure": "a measured one from the Crystallography Open Database"}, "values": {"refractive_index_at_long_wavelengths": 1.7, "electronic_permittivity": 2.9, "refractive_index_at_589_nm": 1.74, "refractive_index_at_589_nm_by_polarisation": {"at 25° from a": 1.61, "at 39° from b": 1.72, "at 44° from c": 1.88}, "birefringence_at_long_wavelengths": 0.231, "birefringence_at_589_nm": 0.27, "abbe_number": 28, "onset_of_direct_absorption_at_1_per_μm_eV": 4.66, "onset_above_band_gap_eV": 0.05, "onset_of_direct_absorption_at_10_per_μm_eV": 4.67, "direct_absorption_at_589_nm_per_μm": 0, "efficiency_of_an_ideal_solar_cell_0.5_μm_thick_by_direct_absorption_percent": 0.0}, "ground_state": {"method": "r²SCAN+rVV10", "program": "dft", "energy_above_hull_meV_per_atom": 262, "magnetic_order": "none"}, "notes_on_the_results": {"notes": ["Every transition is moved up by 0.90 eV, which makes the least direct gap 4.66 eV, as in HSE06. The band gap in HSE06 is 4.62 eV, and without phonons nothing is absorbed between the two.", "The transition across r²SCAN+rVV10's least direct gap, at a point near k = (0.16, −0.43, 0.38), is weak: its Kane energy 2|p|²/m is 0.86 eV, as a mean over polarisations. The first transition at that point whose mean Kane energy is 1 eV or more lies 0.52 eV higher. But absorption is strong just above that gap, so the transition across the least direct gap doesn't describe the edge.", "Some polarisation reaches 1 per μm at 4.66 eV, and at 5.10 eV all of them do, a spread of 0.44 eV. The first polarisation lies at 34° from c and the last at 18° from a, 87° apart.", "Up to 12 eV, the mean ε₂, smoothed by 0.1 eV, has peaks of 2.9 at 5.2 eV, 2.6 at 5.9 eV, 1.9 at 6.7 eV and 1.1 at 8.3 eV.", "The remaining notes are on the crystal's structure and ground state.", "Its volume ends 5% smaller than in the measured structure from which it began. The calculation leaves out thermal and zero-point expansion."]}, "run_times": {"this_property": ["HSE06 single point with band energies (76 atoms, 12 k-points, bands at 7 k-points): 39 s on 32 vCPUs (AMD EPYC).", "r²SCAN+rVV10 single point with independent-particle optics (76 atoms, 32 k-points, 8-point k-mesh for the optics, 270 bands, k·p interpolation between the k-points): 46 s on 16 vCPUs (AMD EPYC).", "r²SCAN+rVV10 single point with independent-particle optics (76 atoms, 32 k-points, 1 k-point for the optics, 109 empty bands): 42 s on 16 vCPUs (AMD EPYC).", "Together these used 44 vCPU-minutes."]}}